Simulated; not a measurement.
{"formula": "MoCoIr2", "space_group": "Ama2", "property": "relaxed structure and formation energy", "method": {"name": "r²SCAN", "program": "dft", "known_error": "On magnetic metals in our tests, it missed measured formation enthalpies by 0.08 eV per atom and volumes by 2% on average. Its competing phases and elements may have used any of our builds. Put on one zero, their energies agreed within 0.13 meV per atom in nine of ten, but about one magnetic run in fifty ended in another state."}, "notes": ["A learned potential took the relaxation's first steps, and DFT finished it. No distortion of lower symmetry was looked for, except any that an order of spins or orbitals brings, so the crystal may be unstable against one.", "The values with spin–orbit coupling rest on a further run, with no atom moved and the spins started along c. All the others leave it out.", "The hull is built from a list of measured and predicted phases of these elements, in the same method. Most of those were relaxed by a learned potential and then loosely by DFT, which in a few left the potential's cell as it was.", "In our tests the cohesive energies of 22 transition metals missed by 0.4 eV per atom on average, and a compound carries its elements' errors in proportion.", "The states at the Fermi level are averaged over about 0.1 eV.", "A label such as Ir1 counts that element's sites, in the structure's order.", "The formation energy is relative to bcc Mo, ferromagnetic fcc Co (lower in r²SCAN than its usual form) and fcc Ir.", "Our list of phases has no other structure of this formula, so none was compared.", "r²SCAN puts the magnetic metals Cr, Fe and Co too low in energy beside many of their compounds, so one that has been made can seem unstable, most of all where that element is among its competing phases. In our tests, the formation energies of CoSb, Co₂P, Zr₂Co, HfCo₂, FeGe, FeSi and Cr₃Si lay about 0.1 to 0.2 eV per atom above measured ones, but those of Pt's alloys with Cr or Fe (CrPt₃, FePt, FePt₃ and Fe₃Pt) lay about as far below.", "r²SCAN can give a metal moments that are too large, or that the real one lacks, and can choose the wrong order."], "values": {"formation_energy_eV_per_atom": -0.218, "energy_above_hull_meV_per_atom": 53, "cohesive_energy_eV_per_atom": 6.37, "band_gap_eV": 0.0, "states_at_fermi_level_per_eV_per_atom": 0.52, "unenhanced_sommerfeld_coefficient_mJ_per_K2_per_mol_of_atoms": 1.22, "density_g_per_cm3": 16.39, "volume_Å3_per_atom": 13.66, "magnetic_order": "antiferromagnetic", "kind_of_order_is_decided_in_this_method": true, "net_moment_μB_per_formula_unit": 0.0, "formation_energy_with_spin_orbit_eV_per_atom": -0.22, "band_gap_with_spin_orbit_eV": 0.0, "states_at_fermi_level_with_spin_orbit_per_eV_per_atom": 0.51, "dimensions_of_bonding": 3, "is_polar": true, "nearest_neighbours_Å": {"Mo–Ir": 2.61, "Ir–Ir": 2.64, "Mo–Co": 2.64}, "neighbours": {"Mo": "8 Ir at 2.61 to 2.77 Å and 4 Co (2 at 2.64, 1 at 2.65 and 1 at 2.76 Å) [anticuboctahedron]", "Co": "4 Mo (2 at 2.64, 1 at 2.65 and 1 at 2.76 Å), 2 Co at 2.64 Å and 6 Ir (4 at 2.66, 1 at 2.72 and 1 at 2.75 Å) [anticuboctahedron]", "Ir1": "4 Mo (1 at 2.61, 2 at 2.69 and 1 at 2.77 Å), 4 Co (3 at 2.66 and 1 at 2.75 Å) and 4 Ir (3 at 2.69 and 1 at 2.73 Å) [anticuboctahedron]", "Ir2": "6 Ir (2 at 2.64, 3 at 2.69 and 1 at 2.73 Å), 2 Co at 2.66 and 2.72 Å and 4 Mo (3 at 2.69 and 1 at 2.72 Å) [anticuboctahedron]"}, "shortest_distances_of_other_pairs_Å": {"Mo–Mo": 3.79}, "lowest_mixture_of_other_formulas": [{"formula": "MoIr2", "space_group": "Pnma", "share_of_atoms": 0.75, "formation_energy_eV_per_atom": -0.361, "structure_is_from": "Alexandria"}, {"formula": "Co", "share_of_atoms": 0.25}], "energy_above_that_mixture_meV_per_atom": 53}, "structure": {"cell": {"a": 4.33, "b": 9.387, "c": 5.377}, "sites": [["Mo", "4b", 0.25, 0.1657, 0], ["Co", "4b", 0.25, 0.4191, 0.2616], ["Ir", "4b", 0.25, 0.1642, 0.5145], ["Ir", "4b", 0.25, 0.4194, 0.7563]], "relaxed_in": "r²SCAN", "before_relaxation": {"source": "a calculated one from the Open Quantum Materials Database", "space_group": "Ama2", "cell": {"a": 4.332, "b": 9.417, "c": 5.413}, "sites": [["Mo", "4b", 0.25, 0.1641, 0], ["Co", "4b", 0.25, 0.42, 0.2612], ["Ir", "4b", 0.25, 0.1637, 0.5166], ["Ir", "4b", 0.25, 0.418, 0.7592]]}}, "run_times": {"relaxation_and_ground_state": ["The learned potential PET-OMat, first guess at the structure, which DFT may not use (8 atoms): 7 s on 4 vCPUs (Intel Xeon).", "r²SCAN single point, 6 runs (8 atoms): from 11 s (300 k-points, light settings) to 24 s (300 k-points, spin-polarised, light settings) on 4 vCPUs, summing to 1.8 min.", "r²SCAN single point, 10 runs (spin-polarised): from 16 s (16 atoms, 150 k-points, light settings) to 77 s (32 atoms, 216 k-points) on 16 vCPUs (Intel Xeon), summing to 6.7 min.", "r²SCAN relaxation, 3 runs (spin-polarised, 5 steps): from 19 s (8 atoms, 360 k-points) to 77 s (32 atoms, 96 k-points) on 16 vCPUs (Intel Xeon), summing to 2.5 min.", "r²SCAN single point with band energies (32 atoms, 216 k-points, bands at 128 k-points, spin-polarised): 1.9 min on 16 vCPUs (AMD EPYC).", "r²SCAN single point with density of states (32 atoms, 63 k-points, 504-point k-mesh for the density of states, spin-polarised): 3.0 min on 16 vCPUs (Intel Xeon).", "r²SCAN+SOC single point with density of states (32 atoms, 63 k-points, 504-point k-mesh for the density of states): 3.2 min on 16 vCPUs (AMD EPYC).", "Together these used 4.8 vCPU-hours."]}}